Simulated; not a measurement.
{"formula": "La2Ni2In", "space_group": "P4/mbm", "property": "surface energy and work function", "of": {"face": "(1 0 0)", "termination": "half a plane of In, with Ni at 0.89 Å beneath it as cut"}, "method": {"name": "r²SCAN on a slab", "program": "dft"}, "notes": ["The cut leaves half of one plane on each side, and a face that ends in a whole plane can have very different values.", "The slab is bare and stoichiometric. A learned potential (PET-OMat) chose its cut and starting positions, from which r²SCAN relaxed it.", "The remaining notes are on the crystal's structure and ground state.", "A real form can lie above another if it is made at high pressure or temperature. DFT can also misrank two forms, as r²SCAN puts rutile above anatase, and hcp Co above bcc."], "caution": "Some of these results are doubtful; see the notes after them.", "values": {"surface_energy_J_per_m2": null, "work_function_eV": null}, "structure": {"cell": {"a": 7.615, "c": 3.889}, "sites": [["La", "4g", 0.1779, 0.6779, 0], ["Ni", "4h", 0.3834, 0.8834, 0.5], ["In", "2b", 0, 0, 0.5]], "relaxed_in": "r²SCAN", "starting_structure": "a calculated one from the Materials Project", "slab": {"atoms": 40, "thickness_A": 15.2, "surface_cell": {"a": 3.89, "b": 15.23, "gamma": 90.0}}}, "ground_state": {"method": "r²SCAN", "program": "dft", "energy_above_hull_meV_per_atom": 16, "magnetic_order": "none"}, "notes_on_the_results": {"notes": ["More than 3.5 Å below the face, neighbouring atoms move 0.6 Å against each other as the slab relaxes, so it may no longer be a piece of this crystal. So its figures are unreliable, and none is given as a value.", "The cut breaks 13.5 La–In (3.41 Å), 13.5 La–Ni (3.00 Å), 10.1 La–La (3.83 to 3.96 Å), 6.8 Ni–In (3.05 Å) and 3.4 Ni–Ni (2.51 Å) bonds per nm², for the two new faces together.", "The remaining notes are on the crystal's structure and ground state.", "The crystal's relaxation began in space group Pbam with 10 atoms in the primitive cell, and ended within 0.03 Å of the higher symmetry of space group P4/mbm.", "The crystal lies 16 meV per atom above another structure of this formula, one built by analogy with a form of Sm₂Ni₂In, in space group Cmmm."], "on_the_method": {"known_error": "None applies, since it gives no value."}}, "run_times": {"this_property": ["The learned potential PET-OMat, first guess at the structure, which DFT may not use (10 atoms): 9 s on 4 vCPUs (Intel Xeon).", "The learned potential PET-OMat, screening and relaxations of candidate slabs, 3 runs (at most 112 atoms): from 57 s (1 face) to 4.3 min (11 faces) on 16 vCPUs (AMD EPYC), summing to 6.2 min.", "r²SCAN relaxation in a fixed cell, 5 runs (cell with vacuum): from 59 s (40 atoms, 20 k-points, 5 steps) to 4.2 min (40 atoms, 30 k-points, 6 steps) on 16 vCPUs, summing to 11 min.", "r²SCAN single point, 10 runs: from 27 s (20 atoms, 504 k-points) to 4.7 min (60 atoms, 42 k-points, cell with vacuum) on 16 vCPUs, summing to 14 min.", "Together these used 8.3 vCPU-hours.", "These runs were for 5 cuts of its faces together."]}}